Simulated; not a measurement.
{"material": "amorphous Si₈₀Ba₂₀ oxynitride with 68% N", "family": "silicate glasses and oxynitrides", "design": {"base": "Si", "second": "Ba", "second_percent": 20, "third": null, "third_percent": 0, "fourth": null, "fourth_percent": 0, "nitrogen": 68}, "nominal_atomic_percent": {"Ba": 8.54, "N": 38.98, "O": 18.34, "Si": 34.14}, "method": "One cell of this glass, which learned potentials quenched from the melt and DFT then relaxed. One cell's values scatter about the glass's. Springs kept the hot anions from pairing. So fast a quench leaves more disorder than a real glass has, and the composition may really crystallise or unmix. VASP then calculated the cells in r²SCAN+rVV10 at one k-point, without spin. A cell counts as relaxed if no force is over 0.15 eV/Å. A learned potential proposes how the ions follow a strain or a field, and directions in which it slides are pinned. That can leave one cell's modulus a fifth too high. The moduli are Voigt's averages, an upper bound. Neighbours are counted within 1.32 times the cation's usual distance to its three nearest anions, and their means are over the cations. The mean bond length averages each kind of bond's median. The formation energy is from the elements' crystals and molecules, whose runs had their own cutoff and k-meshes, with no correction. The electrons' responses are plain r²SCAN's. The spectrum is of independent electrons on a finer mesh, with the empty bands raised by HSE06's shift. Tauc's line is fitted where α is 30,000 to 200,000 per cm, and no gap is given where it ends well below the cells' lowest transitions. The index is at 633 nm, from ε∞ in a finite field, with that spectrum's dispersion.", "check_against_measurements": {"summary": "Against measurements on dense films and bulk glasses of oxides and oxynitrides, this method's mean error, and its root-mean-square error in a change, were: density 1% low and 5% (45 cases); Young's modulus 18% low and 21% (29 cases); index 1% high and 3% (34 cases); dielectric constant κ 3% low and 37% (76 cases); Tauc gap 13% low and 23% (31 cases, and 1 with no value). Over amorphous materials of all sorts, they were 1% high and 2% for 50 bond lengths, and 1% high and 13% for 53 coordination numbers. No formation energy or thermal conductivity was compared.", "properties": {"density": {"bar": "met", "least_change_taken_as_resolved": "12%"}, "Young's modulus": {"bar": "missed, with an error in a change of 21% (23% among films), against a bar of 11% and 64% for predicting no change", "least_change_taken_as_resolved": "26%"}, "refractive index": {"bar": "missed, with an error in a change of 4.1% among films, against a bar of 3.5% and 19% for predicting no change", "least_change_taken_as_resolved": "7%"}, "dielectric constant κ": {"bar": "missed, with an error in a change of 37% (45% among films), against a bar of 15% and 90% for predicting no change", "least_change_taken_as_resolved": "45%"}, "Tauc gap": {"bar": "missed, with an error in a change of 23%, against a bar of 9% and 39% for predicting no change", "least_change_taken_as_resolved": "26%"}, "mean bond length": {"bar": "missed, with an error in a change of 2.7% among films, against a bar of 2% and 22% for predicting no change", "least_change_taken_as_resolved": "4%"}, "mean coordination number": {"bar": "missed, with an error in a change of 13% (15% among films), against a bar of 10% and 69% for predicting no change", "least_change_taken_as_resolved": "17%"}}}, "atoms_in_the_cell": {"Ba": 9, "N": 40, "O": 19, "Si": 35}, "density_g_per_cm3": 3.58, "youngs_modulus_gpa": 107.887, "mean_coordination": 4.795, "mean_bond_length_angstrom": 2.112, "formation_energy_ev_per_atom": -1.746, "static_dielectric_constant": 9.384, "refractive_index": 1.888, "tauc_gap_ev": 4.359, "bulk_modulus_gpa": 80.573, "shear_modulus_gpa": 42.248, "electronic_dielectric_constant": 3.461, "hse06_gap_between_levels_at_gamma_ev": 3.284, "failures": [], "structure_from_the_learned_potential": {"cubic_cell_side_angstrom": 11.279, "positions_angstrom": {"Ba": [[7.189, 0.048, 4.213], [11.082, 1.797, 3.677], [10.43, 9.892, 8.49], [3.057, 3.036, 2.008], [8.477, 3.059, 7.451], [3.916, 5.142, 9.185], [0.108, 5.729, 3.27], [8.588, 6.249, 9.741], [2.248, 10.254, 0.572]], "N": [[7.112, 1.963, 0.042], [3.145, 9.964, 3.861], [3.749, 8.423, 8.533], [9.542, 7.219, 1.436], [7.006, 5.862, 0.672], [8.858, 5.113, 5.739], [11.052, 2.964, 10.03], [4.202, 11.143, 8.857], [10.929, 9.797, 1.774], [2.969, 10.199, 6.359], [3.322, 2.117, 7.051], [8.223, 9.664, 6.135], [4.556, 6.342, 0.486], [3.752, 7.689, 4.763], [4.238, 3.117, 4.569], [5.564, 7.51, 6.774], [6.317, 9.447, 8.042], [0.382, 10.498, 4.528], [5.018, 2.363, 9.253], [11.201, 0.241, 10.818], [0.385, 5.258, 10.548], [2.176, 7.537, 10.949], [4.398, 0.885, 0.295], [1.71, 9.791, 9.046], [2.186, 1.221, 4.521], [6.239, 8.774, 0.205], [5.958, 6.879, 9.481], [2.345, 1.828, 9.812], [1.576, 4.032, 8.013], [0.48, 5.817, 5.905], [5.875, 5.484, 5.092], [8.901, 9.914, 0.279], [10.734, 8.081, 10.451], [9.346, 4.17, 0.594], [8.153, 6.059, 3.2], [6.134, 0.941, 7.092], [9.849, 8.305, 4.033], [10.195, 4.973, 8.093], [9.426, 1.248, 1.581], [7.765, 3.556, 2.224]], "O": [[2.297, 5.685, 1.817], [3.342, 8.133, 1.967], [5.644, 3.554, 6.946], [5.209, 3.854, 11.266], [0.517, 3.425, 1.538], [3.371, 5.576, 6.439], [7.679, 8.933, 2.577], [1.256, 7.023, 8.765], [6.696, 11.01, 1.565], [1.172, 8.126, 3.374], [5.321, 4.435, 2.483], [6.785, 3.077, 4.565], [7.237, 3.937, 9.406], [5.712, 1.807, 2.444], [1.773, 3.632, 5.356], [0.628, 1.372, 8.155], [7.618, 7.501, 5.206], [9.802, 7.477, 6.766], [5.613, 9.679, 5.328]], "Si": [[2.276, 8.207, 9.308], [6.271, 3.026, 10.257], [2.013, 10.878, 4.848], [4.611, 6.532, 5.73], [0.561, 1.454, 9.9], [4.003, 9.367, 5.25], [10.072, 8.611, 0.623], [10.212, 5.797, 6.591], [7.362, 9.592, 1.043], [8.714, 7.666, 2.833], [2.799, 8.336, 3.468], [5.01, 2.15, 7.539], [8.519, 2.569, 1.027], [9.064, 8.338, 5.568], [6.691, 8.853, 6.368], [11.012, 3.932, 0.217], [0.162, 4.371, 9.019], [6.332, 3.209, 2.985], [8.269, 5.173, 1.669], [5.493, 3.839, 5.33], [3.954, 1.201, 9.994], [10.066, 11.164, 0.78], [5.927, 1.03, 0.959], [11.199, 9.293, 3.459], [3.026, 6.836, 1.002], [5.965, 7.222, 11.141], [5.691, 10.968, 8.055], [3.077, 10.036, 8.087], [5.549, 5.093, 1.007], [2.02, 2.338, 8.139], [2.952, 2.434, 5.344], [1.751, 4.905, 6.417], [0.634, 6.908, 10.346], [7.621, 5.844, 4.861], [5.389, 8.001, 8.407]]}}, "structure_relaxed_by_dft": {"cubic_cell_side_angstrom": 11.267, "positions_angstrom": {"Ba": [[7.236, 0.059, 4.163], [11.024, 1.838, 3.782], [10.403, 9.859, 8.508], [3.039, 2.983, 1.975], [8.426, 3.047, 7.379], [3.95, 5.121, 9.152], [0.124, 5.711, 3.259], [8.589, 6.22, 9.757], [2.213, 10.236, 0.539]], "N": [[7.094, 1.928, 0.06], [3.147, 9.97, 3.838], [3.754, 8.406, 8.518], [9.573, 7.234, 1.44], [6.983, 5.846, 0.683], [8.837, 5.13, 5.75], [11.032, 2.961, 10.033], [4.218, 11.126, 8.841], [10.917, 9.817, 1.789], [3.0, 10.211, 6.337], [3.327, 2.127, 7.037], [8.239, 9.677, 6.128], [4.545, 6.321, 0.458], [3.769, 7.692, 4.722], [4.292, 3.1, 4.558], [5.555, 7.516, 6.747], [6.327, 9.439, 8.01], [0.388, 10.495, 4.541], [5.008, 2.362, 9.255], [11.179, 0.248, 10.829], [0.336, 5.26, 10.546], [2.173, 7.515, 10.916], [4.365, 0.875, 0.306], [1.71, 9.776, 9.011], [2.185, 1.241, 4.503], [6.256, 8.741, 0.186], [5.97, 6.857, 9.452], [2.332, 1.802, 9.792], [1.569, 4.034, 8.005], [0.469, 5.811, 5.9], [5.88, 5.49, 5.079], [8.891, 9.922, 0.28], [10.737, 8.104, 10.444], [9.319, 4.141, 0.655], [8.166, 6.055, 3.199], [6.161, 0.966, 7.103], [9.862, 8.294, 4.036], [10.166, 4.951, 8.084], [9.395, 1.241, 1.653], [7.668, 3.539, 2.233]], "O": [[2.29, 5.674, 1.796], [3.345, 8.128, 1.934], [5.63, 3.584, 6.974], [5.202, 3.832, 11.261], [0.514, 3.401, 1.545], [3.368, 5.586, 6.421], [7.682, 8.917, 2.574], [1.234, 7.009, 8.743], [6.66, 10.972, 1.573], [1.18, 8.131, 3.347], [5.256, 4.43, 2.49], [6.805, 3.071, 4.603], [7.254, 3.9, 9.397], [5.677, 1.769, 2.464], [1.808, 3.652, 5.334], [0.601, 1.39, 8.128], [7.623, 7.517, 5.21], [9.794, 7.481, 6.786], [5.636, 9.685, 5.29]], "Si": [[2.275, 8.188, 9.274], [6.275, 3.001, 10.257], [2.025, 10.879, 4.842], [4.607, 6.541, 5.704], [0.547, 1.453, 9.888], [4.02, 9.369, 5.221], [10.074, 8.627, 0.63], [10.197, 5.797, 6.599], [7.357, 9.572, 1.037], [8.73, 7.66, 2.829], [2.81, 8.344, 3.438], [5.01, 2.153, 7.545], [8.475, 2.549, 1.072], [9.084, 8.349, 5.57], [6.702, 8.844, 6.331], [10.975, 3.919, 0.233], [0.146, 4.361, 9.013], [6.244, 3.189, 3.032], [8.214, 5.133, 1.693], [5.514, 3.854, 5.358], [3.948, 1.188, 9.98], [10.045, 11.167, 0.817], [5.899, 1.007, 0.971], [11.197, 9.295, 3.459], [3.027, 6.824, 0.978], [5.967, 7.19, 11.118], [5.718, 10.962, 8.046], [3.088, 10.025, 8.064], [5.524, 5.074, 1.014], [2.014, 2.338, 8.122], [2.975, 2.445, 5.325], [1.75, 4.914, 6.414], [0.621, 6.904, 10.335], [7.616, 5.856, 4.853], [5.4, 7.993, 8.387]]}}, "run_times": ["melt and quench on the learned potential PET-MAD-S 1.6 (with VASP's single points, to correct its pressure), 6 runs (101 to 103 atoms): 7,009 to 13,855 s each on 4 vCPUs (AMD EPYC).", "r²SCAN+rVV10 relaxation in VASP, 6 runs (101 to 103 atoms): 303 to 1,878 s each on 16 vCPUs (AMD EPYC, Intel Xeon).", "r²SCAN response to a field in VASP, 4 runs (101 to 103 atoms): 1,448 to 1,922 s each on 16 vCPUs (AMD EPYC).", "r²SCAN+rVV10 force constants in VASP, 4 runs (101 to 103 atoms): 440 to 975 s each on 16 vCPUs (AMD EPYC, Intel Xeon).", "r²SCAN+rVV10 elastic constants in VASP, 6 runs (101 to 103 atoms): 697 to 2,012 s each on 16 vCPUs (AMD EPYC, Intel Xeon).", "HSE06 levels in VASP, 4 runs (101 to 103 atoms): 208 to 264 s each on 16 vCPUs (AMD EPYC, Intel Xeon).", "r²SCAN optical spectrum in VASP, 4 runs (101 to 103 atoms): 630 to 1,021 s each on 16 vCPUs (AMD EPYC)."]}